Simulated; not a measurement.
{"formula": "Rh3IrCu", "space_group": "P-1", "property": "orbital make-up of the electronic states", "method": {"name": "r²SCAN, with Löwdin's projections of the states", "program": "our DFT code", "known_error": "In our tests on 61 crystals, our DFT code and VASP agreed within 0.05 eV on a centre and 1 point on a share nine times in ten, but another choice of orbitals often changes a share by 10 to 60% of itself, and typically moves a centre by 0.1 eV, or by 0.3 for an early metal's d and 0.7 for a metal's p."}, "notes": ["Our DFT code projects the states on free atoms' orbitals, made orthogonal by Löwdin's method, and our own script averages over energy, so counts and shares are approximate.", "A shell's centre is the mean energy of the middle 80% of its filled states, over all its element's atoms, and its marks are the means around their 10% and 90% points. Its count includes its share of the bonds, so a formally empty shell has one too.", "Energies are from the Fermi level, and states are counted down to −12 eV. A shell may have gaps between its marks, so its centre is a mean and needn't be a level. Weight in a distant band can pull a mark far out, and the centre too.", "Densities of states are of both spins, and are converged to about 5%, except beside narrow peaks and in dips. Those at the Fermi level are averaged over about 0.1 eV, so beside a steep edge they take in its tail.", "The rest of the states lies in shells that aren't named, such as most elements' outer s, or in no orbital, as between the atoms. Most metals' empty p shells aren't projected on, so their neighbours' counts and shares take in part of that weight.", "These states are calculated without spin–orbit coupling, which would split Ir 5d."], "structure": {"cell": {"a": 4.618, "b": 5.345, "c": 5.982, "alpha": 103.05, "beta": 97.22, "gamma": 106.76}, "sites": [["Rh", "2i", 0.0021, 0.2533, 0.003], ["Rh", "2i", 0.2012, 0.6469, 0.3987], ["Rh", "2i", 0.399, 0.0457, 0.7972], ["Ir", "2i", 0.1915, 0.1439, 0.3975], ["Cu", "2i", 0.4029, 0.5484, 0.8019]], "relaxed_in": "r²SCAN", "starting_structure": "a calculated one from the Alexandria database"}, "values": {"filled_shells": {"Rh 4d": {"electrons_per_atom": 8.2, "centre_eV": -2.99, "lower_mark_eV": -5.6, "upper_mark_eV": -0.6}, "Ir 5d": {"electrons_per_atom": 7.8, "centre_eV": -3.69, "lower_mark_eV": -6.0, "upper_mark_eV": -0.8}, "Cu 3d": {"electrons_per_atom": 9.7, "centre_eV": -2.74, "lower_mark_eV": -4.4, "upper_mark_eV": -1.2}}, "states_at_the_fermi_level_per_eV_per_atom": 1.09, "mean_states_per_eV_per_atom_in_ranges_from_the_fermi_level": {"−1.5 to 0 eV": 1.27, "−0.3 to 0 eV": 1.17, "0 to 0.3 eV": 1.02, "0 to 1.5 eV": 0.84}, "shares_at_the_fermi_level_percent": {"Rh 4d": 67, "Ir 5d": 19, "Cu 3d": 7, "the rest": 7}, "states_at_the_fermi_level_per_eV_per_atom_of_its_element": {"Rh 4d": 1.21, "Ir 5d": 1.04, "Cu 3d": 0.39}}, "ground_state": {"method": "r²SCAN", "program": "our DFT code", "energy_above_hull_meV_per_atom": 47, "magnetic_order": "none"}, "notes_on_the_results": {"notes": ["Within 1.5 eV of the Fermi level the density of states, per eV and atom and averaged over about 0.1 eV, is highest (1.43) at −1.40 eV. Within 1.5 eV of the Fermi level it is lowest (0.29) at the upper end of that range."]}, "run_times": {"this_property": ["Our DFT code, r²SCAN single point with density of states (10 atoms, 336 k-points, 2,520-point k-mesh for the density of states): 2.5 min on 16 vCPUs (Intel Xeon)."]}}